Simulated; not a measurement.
{"formula": "MoS2", "space_group": "P6_3/mmc", "property": "a dopant's or impurity's charge states, levels and formation energy", "of": {"defect": "interstitial Fe"}, "series": ["Guests between the atoms in MoS2 (P6_3/mmc)", "Fe between the atoms in different crystals"], "results": {"r²SCAN+rVV10": {"method": {"name": "r²SCAN+rVV10 supercell at one k-point, searched from several starting structures in PBEsol, corrected for its size, and set against HSE06's band edges, with the energies of the states that are stable or nearly so from a larger supercell of 114 atoms at four k-points", "program": "VASP 6.6.1 for the supercells and the alignment of the band edges, and our DFT code for the host's permittivities, gap in HSE06 and competing phases, with our own scripts for the search, the relaxations and the size correction", "known_error": "As it's run here, against 10 measured levels of interstitials (all in Si or Ge), this method was 0.08 eV off on average, or 7% of the gap (18% at worst), where guessing mid-gap is 27% off. Any that it didn't find in the gap (2) count as at its edge. That passed our mark. The tests of the method as it's run here weren't blind: the calculation, and our rules for which values count, were refined after results on those cases had been seen, though nothing was fitted to them. Formation energies were checked only for 8 interstitial 3d metals in Si, and were 0.43 eV (16%) from measured ones on average, and mostly too low.", "formation_energies": "They are VASP's, all lowered by 0.04 eV, which is our DFT code's difference from it on single points at a charge of +1, each with its own elements. That is because VASP's PAW files here are lighter."}, "values": {"host_band_gap_in_HSE06_eV": 1.48, "stable_charges": [2, 1, 0, -1, -2], "transition_levels": [{"charges": "+2/+1", "above_valence_band_eV": 0.05, "below_conduction_band_eV": 1.43}, {"charges": "+1/0", "above_valence_band_eV": 0.83, "below_conduction_band_eV": 0.65}, {"charges": "0/-1", "above_valence_band_eV": 1.3, "below_conduction_band_eV": 0.17}, {"charges": "-1/-2", "above_valence_band_eV": 1.42, "below_conduction_band_eV": 0.06}], "formation_energy_with_fermi_level_at_valence_band_top_eV": {"+2": 0.84, "+1": 0.89, "0": 1.72, "-1": 3.02, "-2": 4.45}, "formation_energy_with_fermi_level_in_mid_gap_eV": 1.63, "growth_for_these_energies": {"favours_the_defect": "most", "chemical_potentials_from_elements_at_0_K_eV": {"Fe": 0.0}, "in_equilibrium_with": ["elemental Fe"]}, "unpaired_electrons": {"+2": 4, "+1": 3, "0": 2, "-1": 1, "-2": 0}}, "bader_charges": {"method": "Bader's partition of r²SCAN+rVV10's density in our DFT code, on VASP's structures and spins, in units of e. They are usually much smaller than formal charges.", "by_the_cell's_charge": {"+2": {"guest": 1.18, "nearest_neighbours": [{"element": "S", "count": 6, "mean_charge": -0.76, "in_the_perfect_crystal": -0.66}]}, "+1": {"guest": 0.84, "nearest_neighbours": [{"element": "S", "count": 4, "mean_charge": -0.77, "in_the_perfect_crystal": -0.66}]}, "0": {"guest": 0.72, "nearest_neighbours": [{"element": "S", "count": 4, "mean_charge": -0.77, "in_the_perfect_crystal": -0.66}]}, "−1": {"guest": 0.61, "nearest_neighbours": [{"element": "S", "count": 4, "mean_charge": -0.77, "in_the_perfect_crystal": -0.66}]}, "−2": {"guest": 0.52, "nearest_neighbours": [{"element": "S", "count": 4, "mean_charge": -0.77, "in_the_perfect_crystal": -0.66}]}}}, "second_code": {"method": "Our DFT code repeated the stable states in r²SCAN+rVV10 as single points on VASP's structures and spins, with its own PAW files and its own energies of the elements. It then searched each for a lower electronic state, with the spin free and the atoms held. The structures, the band edges, any change in a larger supercell and any hydrogen-like estimate are taken from the first calculation, so those aren't checked.", "levels_above_valence_band": {"(+2/+1)": {"VASP_eV": 0.05, "dft_eV": 0.08, "difference_as_percent_of_the_gap": 2.0}, "(+1/0)": {"VASP_eV": 0.83, "dft_eV": 0.84, "difference_as_percent_of_the_gap": 0.9}, "(0/−1)": {"VASP_eV": 1.3, "dft_eV": 1.31, "difference_as_percent_of_the_gap": 0.4}, "(−1/−2)": {"VASP_eV": 1.42, "dft_eV": 1.42, "difference_as_percent_of_the_gap": -0.3}}, "formation_energy_from_the_elements_in_mid_gap": {"VASP_eV": 1.67, "dft_eV": 1.63, "difference_as_percent": -2.5}, "search_by_charge": {"+2": "It found no state more than 0.05 eV lower.", "+1": "It found no state more than 0.05 eV lower.", "0": "It found no state more than 0.05 eV lower.", "−1": "It found no state more than 0.05 eV lower.", "−2": "It found no state more than 0.05 eV lower."}}, "g0w0": {"method": "Our DFT code ran G₀W₀ from r²SCAN, without spin–orbit coupling, on the host's own cell, with a k-mesh of 5×5×2, and on the defect's closed shells, with the supercell's 54 sites and one k-point. A closed shell's quasiparticle gives the level with the atoms held, and our own code corrects that for the cell's size, taking its charge as a point. It also adds the change that treating the layers as dielectric slabs makes to r²SCAN+rVV10's level in that cell. VASP's energy of the relaxation that follows is added where an electron leaves, and subtracted where one arrives. A level that takes several electrons at once is the mean of its steps. These levels weren't converged in the cell's size or checked against measurements, and a d or f level can depend strongly on the functional from which G₀W₀ starts.", "host's_gap_eV": 1.41, "levels": {"(−1/−2)": {"r²SCAN+rVV10's_level_as_percent_of_HSE06's_gap": 96, "G₀W₀'s_level_above_its_valence_band_eV": 1.44, "as_percent_of_its_gap": 101, "steps": [{"from_charge": -2, "to_charge": -1, "G₀W₀'s_level_with_the_atoms_held_eV": 1.35, "r²SCAN+rVV10's_relaxation_energy_eV": 0.1, "change_in_a_larger_supercell_eV": -0.03}]}}}}, "HSE06": {"method": {"name": "HSE06 supercell at one k-point, with the atoms relaxed from where r²SCAN+rVV10 left them after a search in PBEsol, and corrected for its size, with r²SCAN+rVV10's changes of energy in a larger supercell of 114 atoms at four k-points", "program": "Our DFT code, after the semilocal runs in VASP 6.6.1, with our own scripts for the search, the relaxations and the size correction", "known_error": "As it's run here, against 9 measured levels of interstitials (all in Si or Ge), this method was 0.13 eV off on average, or 12% of the gap (28% at worst), where guessing mid-gap is 26% off. Any that it didn't find in the gap (2) count as at its edge. That missed our pass mark, since it lacked over a fifth of the levels. It gave no value for 1 more. The tests of the method as it's run here weren't blind: the calculation, and our rules for which values count, were refined after results on those cases had been seen, though nothing was fitted to them."}, "values": {"host_band_gap_eV": 1.35, "stable_charges": [2, 1, 0], "transition_levels": [{"charges": "+2/+1", "above_valence_band_eV": 0.38, "below_conduction_band_eV": 0.97}, {"charges": "+1/0", "above_valence_band_eV": 1.2, "below_conduction_band_eV": 0.15}], "capture_of_a_carrier": {"check_of_the_relaxation_energy": {"method": "r²SCAN+rVV10 in VASP, on its own structures, corrected for each cell's size", "in_the_first_supercell_at_one_k_point_eV": 0.12, "in_114_atoms_with_four_k_points_eV": 0.12}, "charge_before": 2, "captures": "electron", "zero_phonon_line_eV": 0.97, "relaxation_energy_eV": 0.09, "mean_phonon_energy_meV": null, "huang_rhys_factor": null, "classical_barrier_to_nonradiative_capture_eV": null, "emission_peak_if_radiative_eV": 0.87, "emission_width_at_300_K_eV": null}}}, "DD-RSH-CAM": {"method": {"name": "DD-RSH-CAM supercell at one k-point, with the atoms relaxed from where r²SCAN+rVV10 left them after a search in PBEsol, and corrected for its size, with r²SCAN+rVV10's changes of energy in a larger supercell of 114 atoms at four k-points", "program": "Our DFT code, after the semilocal runs in VASP 6.6.1, with our own scripts for the search, the relaxations and the size correction", "known_error": "As it's run here, against 9 measured levels of interstitials (all in Si or Ge), this method was 0.23 eV off on average, or 20% of the gap (54% at worst), and mostly too high, where guessing mid-gap is 26% off. Any that it didn't find in the gap (2) count as at its edge. That missed our pass mark, since it lacked over a fifth of the levels. It gave no value for 1 more. The tests of the method as it's run here weren't blind: the calculation, and our rules for which values count, were refined after results on those cases had been seen, though nothing was fitted to them."}, "values": {"host_band_gap_eV": 1.38, "stable_charges": [2, 0, -1], "further_charges_may_be_stable": true, "transition_levels": [{"charges": "+2/0", "above_valence_band_eV": 1.22, "below_conduction_band_eV": 0.15}, {"charges": "0/-1", "above_valence_band_eV": 1.31, "below_conduction_band_eV": 0.07}]}}}, "formation_energy_from_the_elements_in_mid_gap": {"about": "The guest comes from its element at 0 K, and any atom that it replaces returns to its own, so no compound limits their chemical potentials. The Fermi level is in the middle of HSE06's gap, and each method has its own lowest charge there. The elements have r²SCAN's structures and magnetic orders in each method, but for weak moments and moves worth under 0.05 eV, and any change that r²SCAN found in a larger supercell is added in each. Unless it's noted otherwise, the r²SCAN and rev-vdW-DF2 values are VASP's, shifted by our DFT code's difference from it on single points in r²SCAN. The HSE06 value comes from the same code and supercells as its levels, with no dispersion forces. The rev-vdW-DF2 value comes from single points in VASP on r²SCAN's structures and spins, at each charge within 0.5 eV of the lowest in r²SCAN. HSE06's and rev-vdW-DF2's formation energies haven't been checked against measurements. The charge in mid-gap is +1 in r²SCAN+rVV10, +1 in HSE06, 0 in rev-vdW-DF2. HSE06's value rests on elemental Fe, and a hybrid is poorly suited to a magnetic metal.", "r²SCAN+rVV10": {"program": "VASP, shifted towards our DFT code", "charge": 1, "energy_eV": 1.63}, "HSE06": {"program": "our DFT code", "charge": 1, "energy_eV": 1.33, "by_charge_with_fermi_level_at_valence_band_top_eV": {"+2": 0.28, "+1": 0.66, "0": 1.86}}, "rev-vdW-DF2": {"program": "VASP, shifted towards our DFT code", "charge": 0, "energy_eV": 1.69}, "agreement": {"on_the_sign": "they agree", "spread_eV": 0.36, "spread_as_percent_of_the_mean_size": 23}}, "explaining_quantities": {"about": "These are for the first supercell, and the charges that came out stable, except those whose energy is only an estimate. Each functional relaxes from the last one's structure, and stops once it's predicted to gain under 8 meV more (16 in r²SCAN, after its first step), so distances may be a few hundredths of an Å off its own minimum, or still the last one's. One k-point can split bonds that should be equal, by as much as 6% for a soft centre in a narrow gap, and so a splitting of that size doesn't show a real distortion. A guest's move off its site may be false too. Orbitals are Kohn–Sham ones at the supercell's one k-point, which misses the band edges, and count from that functional's own valence-band top with no correction for the cell's charge, so they aren't transition levels. The nearest atoms needn't all be bonded.", "host_band_edges_on_r²SCAN+rVV10's_structure_with_the_mean_potentials_aligned": {"r²SCAN+rVV10": {"valence_band_top_eV": 0.0, "conduction_band_bottom_eV": 1.02}, "HSE06": {"valence_band_top_eV": -0.29, "conduction_band_bottom_eV": 1.19}}, "host_static_permittivity_in_r²SCAN_principal_values": [5.8, 14.8, 14.8], "r²SCAN+rVV10": {"moments_and_shares": "within VASP's atomic spheres", "by_charge": {"+2": {"nearest_atoms_Å": {"S": [2.41, 2.41, 2.41, 2.41, 2.42, 2.43]}, "largest_move_of_a_host_atom_Å": 0.06, "the_cell's_moment_μB": 4, "moment_on_the_guest_μB": 3.36, "highest_filled_orbital": {"eV": -0.35, "percent_on_the_guest": 0}, "lowest_empty_orbital": {"eV": 0.35, "percent_on_the_guest": 76}}, "+1": {"nearest_atoms_Å": {"S": [2.15, 2.21, 2.21, 2.21]}, "largest_move_of_a_host_atom_Å": 0.16, "the_cell's_moment_μB": 3, "moment_on_the_guest_μB": 2.47, "highest_filled_orbital": {"eV": -0.15, "percent_on_the_guest": 74}, "lowest_empty_orbital": {"eV": 0.83, "percent_on_the_guest": 33}}, "0": {"nearest_atoms_Å": {"S": [2.11, 2.15, 2.16, 2.17]}, "largest_move_of_a_host_atom_Å": 0.09, "the_cell's_moment_μB": 2, "moment_on_the_guest_μB": 1.91, "highest_filled_orbital": {"eV": 0.32, "percent_on_the_guest": 49}, "lowest_empty_orbital": {"eV": 0.96, "percent_on_the_guest": 21}}, "-1": {"nearest_atoms_Å": {"S": [2.09, 2.09, 2.1, 2.1]}, "largest_move_of_a_host_atom_Å": 0.07, "the_cell's_moment_μB": 1, "moment_on_the_guest_μB": 1.16, "highest_filled_orbital": {"eV": 0.6, "percent_on_the_guest": 52}, "lowest_empty_orbital": {"eV": 0.97, "percent_on_the_guest": 26}}, "-2": {"no_atom_moved_in_this_functional": true, "nearest_atoms_Å": {"S": [2.06, 2.08, 2.09, 2.09], "Mo": [2.56]}, "largest_move_of_a_host_atom_Å": 0.09, "the_cell's_moment_μB": 0, "highest_filled_orbital": {"eV": 0.63, "percent_on_the_guest": 35}, "lowest_empty_orbital": {"eV": 1.26, "percent_on_the_guest": 0}}}}, "HSE06": {"moments_and_shares": "Hirshfeld's and Voronoi's, in our DFT code", "by_charge": {"+2": {"nearest_atoms_Å": {"S": [2.44, 2.44, 2.44, 2.44, 2.45, 2.45]}, "largest_move_of_a_host_atom_Å": 0.06, "the_cell's_moment_μB": 4, "moment_on_the_guest_μB": 3.5, "highest_filled_orbital": {"eV": -0.38, "percent_on_the_guest": 0}, "lowest_empty_orbital": {"eV": 1.45, "percent_on_the_guest": 31}}, "+1": {"nearest_atoms_Å": {"S": [2.17, 2.27, 2.27, 2.28]}, "largest_move_of_a_host_atom_Å": 0.2, "the_cell's_moment_μB": 3, "moment_on_the_guest_μB": 2.66, "highest_filled_orbital": {"eV": -0.31, "percent_on_the_guest": 3}, "lowest_empty_orbital": {"eV": 1.5, "percent_on_the_guest": 6}}, "0": {"nearest_atoms_Å": {"S": [2.17, 2.23, 2.24, 2.25]}, "largest_move_of_a_host_atom_Å": 0.13, "the_cell's_moment_μB": 2, "moment_on_the_guest_μB": 2.52, "highest_filled_orbital": {"eV": 1.02, "percent_on_the_guest": 9}, "lowest_empty_orbital": {"eV": 1.63, "percent_on_the_guest": 4}}}}, "DD-RSH-CAM": {"moments_and_shares": "Hirshfeld's and Voronoi's, in our DFT code", "by_charge": {"+2": {"nearest_atoms_Å": {"S": [2.46, 2.46, 2.47, 2.47, 2.48, 2.48]}, "largest_move_of_a_host_atom_Å": 0.09, "the_cell's_moment_μB": 4, "moment_on_the_guest_μB": 3.66, "highest_filled_orbital": {"eV": -0.34, "percent_on_the_guest": 0}, "lowest_empty_orbital": {"eV": 1.44, "percent_on_the_guest": 9}}, "0": {"nearest_atoms_Å": {"S": [2.18, 2.29, 2.3, 2.34]}, "largest_move_of_a_host_atom_Å": 0.22, "the_cell's_moment_μB": 2, "moment_on_the_guest_μB": 3.33, "highest_filled_orbital": {"eV": 0.96, "percent_on_the_guest": 14}, "lowest_empty_orbital": {"eV": 1.59, "percent_on_the_guest": 6}}, "-1": {"nearest_atoms_Å": {"S": [2.22, 2.29, 2.29, 2.29], "Mo": [2.75]}, "largest_move_of_a_host_atom_Å": 0.19, "the_cell's_moment_μB": 1, "moment_on_the_guest_μB": 3.35, "highest_filled_orbital": {"eV": 0.85, "percent_on_the_guest": 11}, "lowest_empty_orbital": {"eV": 1.64, "percent_on_the_guest": 4}}}}}, "structure": {"host": {"relaxed_in": "r²SCAN+rVV10", "relaxed_by": "our DFT code", "cell": {"a": 3.173, "c": 12.436}, "sites": [["Mo", "2c", "1/3", "2/3", 0.25], ["S", "4f", "1/3", "2/3", 0.6249]], "starting_structure": "a measured one from the Crystallography Open Database"}, "defect_in_r²SCAN+rVV10": {"supercell_vectors_Å": [[9.52, 0.0, 0.0], [4.76, 8.244, 0.0], [0.0, 0.0, 12.436]], "the_16_nearest_atoms_from_the_guest_by_charge_Å": {"+2": [["S", 1.59, -0.91, -1.57], ["S", -1.59, 0.91, 1.57], ["S", 1.59, 0.89, 1.59], ["S", -1.59, -0.88, -1.59], ["S", 0.02, -1.84, 1.58], ["S", -0.02, 1.84, -1.58], ["Mo", 0.0, -1.82, -3.13], ["Mo", 0.0, 1.83, 3.13], ["Mo", -1.59, -0.94, 3.13], ["Mo", 1.59, 0.94, -3.13], ["Mo", 1.6, -0.94, 3.16], ["Mo", -1.6, 0.95, -3.16], ["S", 0.0, -3.65, -1.57], ["S", 0.0, 3.66, 1.57], ["S", -3.17, -1.84, 1.57], ["S", 3.17, 1.85, -1.57]], "+1": [["S", 0.0, 0.0, -2.15], ["S", 0.0, 1.86, 1.19], ["S", 1.62, -0.93, 1.19], ["S", -1.62, -0.93, 1.19], ["Mo", -0.01, -0.01, 2.77], ["S", 1.58, 2.74, -2.05], ["S", -1.58, 2.74, -2.04], ["S", 3.17, -0.01, -2.05], ["S", -3.17, -0.01, -2.05], ["S", 1.59, -2.75, -2.04], ["S", -1.59, -2.74, -2.05], ["S", 0.0, -3.67, 1.16], ["S", -3.17, 1.84, 1.16], ["S", 3.18, 1.83, 1.16], ["Mo", -1.61, -0.93, -3.63], ["Mo", 0.0, 1.86, -3.63]], "0": [["S", 0.06, 0.03, -2.11], ["S", -1.61, -0.93, 1.08], ["S", 0.07, 1.86, 1.1], ["S", 1.66, -0.87, 1.1], ["Mo", 0.04, 0.02, 2.71], ["S", -3.12, 0.02, -2.06], ["S", -1.54, -2.71, -2.06], ["S", -1.53, 2.77, -2.06], ["S", 1.64, -2.72, -2.06], ["S", -3.12, 1.86, 1.11], ["S", 0.05, -3.63, 1.1], ["S", 3.21, 0.02, -2.06], ["S", 1.63, 2.77, -2.06], ["S", 3.23, 1.86, 1.11], ["Mo", -1.55, -0.9, -3.64], ["Mo", 0.05, 1.88, -3.64]], "-1": [["S", 0.01, 0.01, -2.09], ["S", -1.6, -0.92, 0.99], ["S", 0.03, 1.85, 1.01], ["S", 1.62, -0.9, 1.0], ["Mo", 0.01, 0.0, 2.65], ["S", -3.15, 0.0, -2.09], ["S", -1.58, -2.73, -2.09], ["S", 0.02, -3.65, 1.05], ["S", -3.15, 1.84, 1.05], ["S", -1.56, 2.76, -2.09], ["S", 1.61, -2.74, -2.09], ["S", 3.18, 0.0, -2.09], ["S", 1.59, 2.75, -2.09], ["S", 3.19, 1.84, 1.05], ["Mo", -1.58, -0.91, -3.66], ["Mo", -3.17, 0.01, 2.61]], "-2": [["S", 0.01, 0.01, -2.06], ["S", -1.62, -0.92, 0.92], ["S", 0.03, 1.88, 0.92], ["S", 1.64, -0.91, 0.93], ["Mo", 0.01, 0.0, 2.56], ["S", 0.02, -3.65, 1.01], ["S", -1.57, -2.73, -2.11], ["S", -3.15, 1.85, 1.01], ["S", -3.15, 0.0, -2.11], ["S", 1.6, -2.73, -2.11], ["S", -1.57, 2.76, -2.11], ["S", 3.17, 0.01, -2.11], ["S", 3.19, 1.85, 1.01], ["S", 1.59, 2.75, -2.11], ["Mo", -1.57, -2.75, 2.58], ["Mo", -3.17, 0.02, 2.58]]}}}, "notes": {"on all the methods": ["Charges from +4 to −2 were calculated, in a supercell of 54 atoms whose images lie 9.5 Å apart. There, at one mean-value k-point, away from Γ, VASP relaxed 99 defect structures with PBEsol, and then, with r²SCAN+rVV10, the best at each charge that the defect held. A relaxation stops, often at its first step in the second functional, once it is predicted to gain under 4 meV more in the first or 8 meV in the second (16 after its first step), and that gain is counted. One that runs out of steps may have up to 50 meV left. The size correction (after Kumagai and Oba) uses a static permittivity of 5.8 to 14.8 by axis. That correction takes the crystal as uniform, and served for the search's comparisons of sites, structures and spins in PBEsol and r²SCAN+rVV10, and for relaxation energies. For the formation energies and levels it was then replaced, in each functional and supercell, by a like correction for a Gaussian charge in a stack of dielectric slabs, one for each layer, with 0.7 Å of vacuum between them and the same overall permittivities. That includes a dipole across the nearest gap between layers, whose size was matched to the far atoms' potentials. None of the tests against measurements used the slabs. Of the structures in PBEsol, 60 began from random places, at charges of +2, +1, 0, −1 and −2, and one of these came to no usable end. Where PBEsol left other forms near the best there, the lowest few were relaxed in r²SCAN+rVV10 too. Last, four in PBEsol began from the best structure of a nearby charge. That stage found no clearly lower state that is counted. Since the first supercell's size can decide between close structures, one more of them, at a charge of +2, was relaxed in r²SCAN+rVV10 in a larger one too. No clearly lower state came of that.", "Only its likeliest places and some random ones were calculated, so a lower one may have been missed.", "A guest that takes a host atom's site, and leaves that atom between the others, can count as this defect too, but the search often misses such forms. The values aren't compared with those of the two as separate defects, which may cost less.", "Only the nearest neighbours are listed, so longer bonds may be left out.", "Every value leaves out spin–orbit coupling, which in r²SCAN+rVV10 hardly changes the host's gap.", "The host was relaxed with its symmetry kept. On a coarser k-mesh that both codes took, VASP's gap with the supercell's PAW files differs from our DFT code's in HSE06 by +0.013 eV (+0.9%), and in DD-RSH-CAM by +0.011 eV (+0.7%).", "DD-RSH-CAM's share of exact exchange comes from the electronic permittivity in r²SCAN, and wasn't made self-consistent. Fitted to the screening in the random-phase approximation on r²SCAN's bands, its inverse range is 1.39 Å⁻¹.", "The search can still miss a lower structure. In 91 settled defects of a random sample, twelve further random starting structures at each charge that they held lowered the least energy at some Fermi level by over 0.1 eV in 11, in r²SCAN's first supercell. The median of those falls was 0.4 eV (17% of the gap), and the largest 1.9 eV. Counting unstable charges too, 27 of 424 states fell by over 0.1 eV. This record's values include no such further random structures.", "To scale any error here, 0.1 eV is 6.8% of this crystal's gap in HSE06. The tests and other runs of ours that the methods' notes cite mostly used earlier builds of the programs."], "on r²SCAN+rVV10": ["Aligned by the mean electrostatic potential, HSE06's valence-band top lies 0.29 eV below r²SCAN+rVV10's, and its conduction-band bottom 0.17 eV above r²SCAN+rVV10's, whose gap is 1.02 eV with the supercell's settings. Unless it is said below, a deep level stays put while those edges move, so its depth changes by that edge's shift.", "With r²SCAN+rVV10, VASP also relaxed the states that are stable or nearly so in a larger supercell, of 114 atoms whose images lie 13.8 Å apart, and corrected them likewise. That changed their energies by +0.01 eV at +2, +0.01 eV at +1, +0.01 eV at 0, 0.00 eV at −1 and −0.03 eV at −2. In that cell they and the perfect crystal were last relaxed with four k-points in place of one, which by itself changed their energies by up to 0.01 eV. The results include those changes, while the structures and the relaxation that follows a capture are the first cell's. Any other charge takes the change of the nearest one that was repeated. Counting from the valence-band top, the first cell alone gave (+2/+1) at 0.06 eV; (+1/0) at 0.82 eV; (0/−1) at 1.32 eV; (−1/−2) at 1.45 eV.", "At a charge of +2, with four unpaired electrons and 85% of the atoms' spin on one Fe, it has 6 S at 2.42 Å. At a charge of +1, with three unpaired electrons and 85% of the atoms' spin on one Fe, it has 4 S at 2.15 to 2.21 Å. At a charge of 0, with two unpaired electrons and 76% of the atoms' spin on one Fe, it has 4 S at 2.11 to 2.17 Å. At a charge of −1, with one unpaired electron and 68% of the atoms' spin on one Fe, it has 4 S at 2.10 Å. At a charge of −2, it has 4 S at 2.06 to 2.09 Å.", "At a charge of 0 the defect can capture a hole from the valence-band top, which frees 0.83 eV. The atoms then move, by 1.5 amu^½ Å in mass-weighted distance, and give 0.16 eV to phonons, so the emission peaks at 0.67 eV. By the forces that set off that motion, the phonons' mean energy is 42 meV, and so the Huang–Rhys factor is 3.9. That makes the band 0.19 eV wide at half its height in the cold, and 0.24 eV at 300 K. The two states' parabolas cross 0.68 eV up, which is the classical barrier to capture without light. Any error in HSE06's gap passes into these energies. Stiff modes rule the phonons' mean energy, so the Huang–Rhys factor is a lower bound. This isn't the light of a transition within Fe's own d or f shells, which wasn't calculated. In our tests of an earlier version of this method in GaN, emission peaks were 0.15 to 0.9 eV too low, or 4 to 26% of its gap.", "Each layer's mean position in its plane was held, since in a supercell one defect can make whole layers slide, as it couldn't in a large crystal. Where Fe has a partly filled d or f shell, its levels are less sure, since r²SCAN misplaces such a shell. That near the valence-band top, and at so high a charge, (+2/+1) may not lie in the gap at all, given the error of the correction for the cell's size. That near the conduction-band bottom, and at so high a charge, (−1/−2) may not lie in the gap at all, given the error of the correction for the cell's size.", "The level (+2/+1) lies inside r²SCAN's own valence band, and would leave the gap if it moved with that edge to HSE06's. The level (−1/−2) lies inside r²SCAN's own conduction band, and would leave the gap if it moved with that edge to HSE06's. The charge −1 is stable by only 0.06 eV, which is within this method's error, so it may not be stable at all.", "The chemical potentials rest on energies at 0 K in r²SCAN+rVV10, by our DFT code, of the elements, the host and any competing phases, each relaxed within its symmetry and searched for lower magnetic states in small cells. Those phases were picked from lists of known and predicted crystals by earlier calculations and learned potentials' estimates, so one may have been missed. Unmeasured cells that seem to be only the host with a little of the guest weren't counted."], "on HSE06": ["Our DFT code then relaxed the perfect cell and five of the defect's structures in HSE06, on the same lattice but without dispersion forces. The perfect cell's atoms moved by up to 0.02 Å, which gained 0.14 eV, and the defect's structures were given the same moves beforehand. The valence-band top and the gap of 1.35 eV are HSE06's by our DFT code for the crystal's own cell, whose atoms were relaxed likewise, but on a k-mesh and with its symmetry kept. That narrowed the gap by 0.13 eV.", "At each structure's end our DFT code searched for a lower electronic state, with the net spin free. The atoms were held in that search, so it can miss a state that is lower only once they have moved. At a charge of −2 the state that counts is that search's, with opposed moments and no net spin, and lies 0.44 eV below the state with no net spin from which the search began, which is part of its gain on relaxing.", "With r²SCAN+rVV10, VASP also relaxed the states that are stable or nearly so in a larger supercell, of 114 atoms whose images lie 13.8 Å apart, and corrected them likewise. That changed their energies by +0.01 eV at +2, +0.01 eV at +1, +0.01 eV at 0, 0.00 eV at −1 and −0.03 eV at −2. In that cell they and the perfect crystal were last relaxed with four k-points in place of one, which by itself changed their energies by up to 0.01 eV. HSE06 wasn't run in that cell, and its energies at those charges are given the same changes. Any other charge takes the change of the nearest one that was repeated.", "As the Fermi level rises through the gap, the defect's charge goes from +2 to +1, then 0. (+2/+1) lies 0.38 eV above the valence-band top and 0.97 eV below the conduction-band bottom. (+1/0) lies 1.20 eV above the valence-band top and 0.15 eV below the conduction-band bottom. No negative state was found to be stable in the gap (though the crossing (0/−1) lies only 0.17 eV inside the conduction band).", "Counting from the valence-band top, the study from r²SCAN+rVV10's energies, in HSE06's gap of 1.48 eV on r²SCAN's structure, has (+2/+1) at 0.05 eV; (+1/0) at 0.83 eV; (0/−1) at 1.30 eV; (−1/−2) at 1.42 eV.", "At a charge of +2, with four unpaired electrons and 86% of the atoms' spin on one Fe, it has 6 S at 2.44 Å. At a charge of +1, with three unpaired electrons and 84% of the atoms' spin on one Fe, it has 4 S at 2.17 to 2.28 Å. At a charge of 0, with two unpaired electrons and 72% of the atoms' spin on one Fe, it has 4 S at 2.17 to 2.25 Å.", "The defect's own relaxation in HSE06 gained 0.02 eV at +2, 0.05 eV at +1, 0.13 eV at 0, 0.20 eV at −1 and 0.46 eV at −2.", "At a charge of +2 the defect can capture an electron from the conduction-band bottom, which frees 0.97 eV. The atoms then rearrange, by 14.2 amu^½ Å in mass-weighted distance, and give 0.09 eV to phonons, so the emission peaks at 0.87 eV. An atom moves by 1.5 Å or more, even to the nearest copy of the final structure. Any error in HSE06's gap passes into these energies. So this capture's relaxation probably includes a step from one well to another, which one pair of parabolas doesn't describe, and no phonon energy, Huang–Rhys factor, barrier or width is given. This isn't the light of a transition within Fe's own d or f shells, which wasn't calculated. This hybrid's light, as it's calculated here, wasn't checked against measurement.", "Each layer's mean position in its plane was held, since in a supercell one defect can make whole layers slide, as it couldn't in a large crystal. Where Fe has a partly filled d or f shell, its levels are less sure, since its starting structures and spins come from semilocal functionals, and a hybrid too can misplace such a shell."], "on DD-RSH-CAM": ["Our DFT code then relaxed the perfect cell and five of the defect's structures in DD-RSH-CAM, on the same lattice but without dispersion forces. The perfect cell's atoms moved by up to 0.02 Å, which gained 0.14 eV, and the defect's structures were given the same moves beforehand. The valence-band top and the gap of 1.38 eV are DD-RSH-CAM's by our DFT code for the crystal's own cell, whose atoms were relaxed likewise, but on a k-mesh and with its symmetry kept. That narrowed the gap by 0.11 eV. DD-RSH-CAM's share of exact exchange falls from 100% at short range to 8% at long range, which is the inverse of the crystal's electronic permittivity, and is half way between at 0.3 Å. Where a band edge is made of d levels whose shell isn't full, DD-RSH-CAM's gap can be far too wide: by 1 to 3 eV in the monoxides from MnO to NiO (Liu et al., 2020, J. Phys.: Condens. Matter 32, 015502). In our tests it is 0.7 eV too wide in TiO₂, whose shell is empty, and in LiCoO₂, whose cobalt has no moment, it is 6.5 eV where HSE06 gives 4.2.", "At each structure's end our DFT code searched for a lower electronic state, with the net spin free. The atoms were held in that search, so it can miss a state that is lower only once they have moved. At a charge of −2 the state that counts is that search's, with opposed moments and no net spin, and lies 2.39 eV below the state with no net spin from which the search began, which is part of its gain on relaxing.", "With r²SCAN+rVV10, VASP also relaxed the states that are stable or nearly so in a larger supercell, of 114 atoms whose images lie 13.8 Å apart, and corrected them likewise. That changed their energies by +0.01 eV at +2, +0.01 eV at +1, +0.01 eV at 0, 0.00 eV at −1 and −0.03 eV at −2. In that cell they and the perfect crystal were last relaxed with four k-points in place of one, which by itself changed their energies by up to 0.01 eV. DD-RSH-CAM wasn't run in that cell, and its energies at those charges are given the same changes. Any other charge takes the change of the nearest one that was repeated.", "As the Fermi level rises through the gap, the defect's charge goes from +2 to 0, then −1. (+2/0) lies 1.22 eV above the valence-band top and 0.15 eV below the conduction-band bottom. It takes more than one electron at once, but there the charge +1 lies 0.05 eV higher, so near that a negative U isn't shown. (0/−1) lies 1.31 eV above the valence-band top and 0.07 eV below the conduction-band bottom.", "Counting from the valence-band top, the study from r²SCAN+rVV10's energies, in HSE06's gap of 1.5 eV, has (+2/+1) at 0.05 eV; (+1/0) at 0.83 eV; (0/−1) at 1.30 eV; (−1/−2) at 1.42 eV. That puts (+2/+1) 1.42 eV, (+1/0) 0.65 eV, (0/−1) 0.17 eV and (−1/−2) 0.06 eV below HSE06's conduction-band bottom.", "At a charge of +2, with four unpaired electrons and 90% of the atoms' spin on one Fe, it has 6 S at 2.47 Å. At a charge of 0, with two unpaired electrons and 67% of the atoms' spin on one Fe, it has 4 S at 2.18 to 2.34 Å. At a charge of −1, with one unpaired electron and 52% of the atoms' spin on one Fe, it has 4 S at 2.22 to 2.29 Å.", "The defect's own relaxation in DD-RSH-CAM gained 0.06 eV at +2, 0.13 eV at +1, 0.42 eV at 0, 0.71 eV at −1 and 2.40 eV at −2.", "The following capture's numbers are only for information, and aren't settled, since one of its two states isn't counted as stable. At a charge of 0 the defect can capture a hole from the valence-band top, which frees 1.17 eV. The atoms then move, by 1.0 amu^½ Å in mass-weighted distance, and give 0.01 eV to phonons, so the emission peaks at 1.16 eV. They relax too little within the cell for the phonons' energy to be told from noise, but by a classical estimate the band is 0.06 eV wide at half its height at 300 K. The two states' parabolas cross 25.9 eV up, which is the classical barrier to capture without light. Any error in DD-RSH-CAM's gap passes into these energies. This capture is at the level (+1/0), 1.17 eV above the valence-band top and 0.21 eV below the conduction-band bottom. That isn't among the levels above, since the state at a charge of +1 misses being stable by 0.05 eV where it comes nearest. In that state, with three unpaired electrons and 90% of the atoms' spin on one Fe, it has 4 S at 2.18 to 2.31 Å.", "Each layer's mean position in its plane was held, since in a supercell one defect can make whole layers slide, as it couldn't in a large crystal. Where Fe has a partly filled d or f shell, its levels are less sure, since its starting structures and spins come from semilocal functionals, and a hybrid too can misplace such a shell.", "The level (0/−1) lies so near the conduction-band bottom that the charge −1 may not be stable."]}, "run_times": ["HSE06 single point, with a search for lower states, in our DFT code (54 atoms): 13 s on one H200.", "HSE06 relaxation, with a search for lower states, in our DFT code (54 atoms): 15 s on one H200.", "HSE06 band edges of the host in our DFT code, 2 runs (6 atoms): 7 to 14 s each on 16 vCPUs (AMD EPYC, Intel Xeon).", "HSE06 relaxation of the host's own cell in our DFT code (6 atoms): 13 s on 8 vCPUs (AMD EPYC).", "HSE06 relaxation, with a search for lower states, in our DFT code, 6 runs (55 atoms): 1,189 to 4,690 s each on 8 vCPUs (AMD EPYC, Intel Xeon).", "DD-RSH-CAM single point, with a search for lower states, in our DFT code (54 atoms): 23 s on one H200.", "DD-RSH-CAM relaxation, with a search for lower states, in our DFT code (54 atoms): 13 s on one H200.", "DD-RSH-CAM band edges of the host in our DFT code, 2 runs (6 atoms): 8 to 22 s each on 16 vCPUs (AMD EPYC, Intel Xeon).", "DD-RSH-CAM relaxation of the host's own cell in our DFT code (6 atoms): 11 s on 8 vCPUs (AMD EPYC).", "DD-RSH-CAM relaxation, with a search for lower states, in our DFT code, 6 runs (54 to 55 atoms): 229 to 12,484 s each on 8 vCPUs (AMD EPYC, Intel Xeon).", "HSE06 single point, with a search for lower states, in our DFT code (55 atoms): 607 s on 8 vCPUs (Intel Xeon).", "DD-RSH-CAM single point, with a search for lower states, in our DFT code (55 atoms): 88 s on one H100.", "HSE06 single point of a reference in our DFT code (1 atoms): 43 s on 8 vCPUs (AMD EPYC).", "r²SCAN+rVV10 single point, with a search for lower states, in our DFT code, 6 runs (54 to 55 atoms): 81 to 532 s each on 8 vCPUs (AMD EPYC, Intel Xeon).", "r²SCAN+rVV10 single point of a reference in our DFT code (1 atoms): 4 s on 8 vCPUs (AMD EPYC).", "G₀W₀ of the host in our DFT code (6 atoms): 8 s on 16 vCPUs (AMD EPYC).", "G₀W₀ of a doped supercell in our DFT code (55 atoms): 88 s on 16 vCPUs (AMD EPYC)."]}